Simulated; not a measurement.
{"material": "amorphous Al₆₈Mg₂₂Si₁₀ oxide", "nominal_atomic_percent": {"Al": 27.87, "Mg": 9.02, "O": 59.02, "Si": 4.1}, "how_its_cells_were_made": "The learned potential PET-MAD-S 1.6 cooled 6 melts of about 100 atoms (starting temperature 3100 to 3400 K) at 68 to 74 K/ps, with its pressure corrected to DFT's, to 45% of their starting temperature, and then to 300 K in a few ps. VASP, in r²SCAN+rVV10 without spin, then relaxed each glass's atoms and volume at 0 K. Springs kept the hot anions from pairing. So fast a quench leaves more disorder than a real glass has, and the composition may really crystallise or unmix.", "cell": "Number 2 of 6. One cell's values scatter about the glass's.", "atoms_in_the_cell": {"Al": 28, "Mg": 9, "O": 59, "Si": 4}, "structure": {"method": "A learned potential's quench, last relaxed in r²SCAN+rVV10 by our DFT code.", "cubic_cell_side_angstrom": 10.413, "positions_angstrom": {"Al": [[8.2, 0.18, 3.15], [7.82, 2.86, 6.43], [6.75, 5.41, 0.61], [4.48, 3.4, 10.32], [6.09, 4.73, 8.19], [6.31, 8.49, 0.93], [5.07, 7.06, 6.9], [2.0, 6.31, 5.99], [2.94, 3.63, 7.26], [9.25, 0.76, 5.8], [5.02, 4.43, 5.73], [5.62, 7.06, 4.08], [8.23, 5.71, 6.31], [4.65, 7.49, 9.59], [9.82, 0.95, 0.56], [6.05, 1.75, 4.37], [1.64, 8.18, 10.03], [0.12, 3.64, 7.03], [1.33, 9.19, 5.61], [4.74, 9.68, 3.14], [3.08, 2.66, 4.08], [1.26, 3.16, 9.49], [9.6, 5.91, 9.25], [0.4, 1.93, 3.36], [5.21, 4.11, 2.67], [1.77, 10.13, 2.41], [0.95, 7.55, 2.96], [5.12, 0.36, 9.62]], "Mg": [[9.55, 8.1, 6.97], [2.61, 5.34, 0.29], [6.82, 1.21, 1.06], [8.33, 3.28, 2.38], [3.23, 6.04, 3.27], [9.53, 8.44, 0.84], [0.54, 0.64, 8.17], [8.52, 3.41, 9.57], [6.65, 9.67, 5.89]], "O": [[2.35, 4.04, 3.2], [5.96, 4.28, 9.91], [4.36, 7.9, 3.23], [1.56, 2.54, 7.69], [3.43, 0.02, 2.35], [4.12, 4.48, 1.32], [10.28, 4.25, 8.8], [0.13, 7.26, 9.85], [3.53, 3.37, 5.57], [7.74, 8.43, 10.28], [1.24, 8.72, 1.33], [6.91, 0.39, 9.53], [1.51, 4.78, 6.71], [1.19, 3.96, 0.7], [1.2, 9.16, 3.83], [9.47, 1.13, 4.1], [6.38, 3.22, 5.32], [5.01, 9.12, 10.25], [10.33, 9.95, 6.41], [1.43, 6.04, 1.95], [3.0, 7.07, 10.03], [1.97, 9.5, 8.85], [8.54, 2.25, 0.7], [0.47, 1.69, 9.8], [8.16, 9.28, 4.33], [8.4, 5.31, 10.4], [9.51, 10.1, 9.49], [5.86, 7.92, 5.6], [8.82, 7.01, 5.26], [7.11, 7.13, 3.17], [7.23, 1.68, 3.0], [0.7, 1.04, 1.89], [5.02, 1.78, 0.24], [2.99, 3.8, 9.37], [8.89, 10.2, 1.61], [5.73, 6.85, 0.68], [5.58, 6.45, 8.5], [1.73, 6.64, 4.29], [6.81, 4.4, 2.07], [1.78, 1.58, 4.28], [4.99, 5.33, 3.97], [3.79, 6.12, 6.12], [1.09, 7.7, 6.56], [9.56, 2.05, 6.97], [4.68, 3.99, 7.5], [5.39, 0.13, 4.56], [4.72, 2.58, 3.37], [2.72, 9.92, 6.29], [8.88, 6.42, 7.77], [7.44, 3.57, 7.98], [4.16, 0.5, 8.22], [7.85, 9.18, 7.59], [7.5, 1.1, 5.85], [6.29, 9.77, 2.12], [6.44, 5.53, 6.41], [9.07, 4.2, 5.97], [4.16, 8.31, 7.88], [9.6, 7.56, 2.74], [10.24, 3.62, 2.92]], "Si": [[3.24, 9.66, 7.77], [8.43, 7.72, 3.87], [7.98, 9.62, 9.14], [1.11, 4.42, 2.24]]}}, "density": {"method": "The volume that VASP's r²SCAN+rVV10 gave after the learned potential's quench.", "known_error": "It was 4% from the measured density (root mean square) in 45 oxide glasses and dense films.", "g_per_cm3": 2.99}, "thermal_conductivity": {"method": "Calculated by the harmonic theory of Allen and Feldman, in r²SCAN+rVV10 without spin, by our plane-wave PAW DFT code. That relaxed the cell's atoms again at its volume, to 0.003 eV/Å, and found its force constants by perturbation theory, at 500 eV and Γ. They were interpolated to 4×4×4 wavevectors, with the long-ranged forces of the Born charges. A mode's diffusivity sums its couplings to the others by the heat flux, and we gave that sum's delta function a Gaussian's standard deviation of 1.5 meV, which is four spacings of the lower half of the modes. The modes have Bose–Einstein statistics, and the structure is frozen at every temperature. Anharmonicity, the long free paths of sound waves, any electrons' heat and a film's interfaces are left out.", "known_error": "It usually reads low, and it failed its check on films. For about 55 bulk oxide glasses at room temperature, it gave a median 0.8 of the measured value, and 0.65 to 1.1 for eight in ten. About a quarter of those were measured as diffusivities, which we multiplied by our own heat capacities. For 19 oxide and nitride films the median was 0.8 too, but that range was 0.5 to 1.6, and it predicted the changes between one laboratory's films no better than assuming none. In–Zn and In–Ga–Zn oxides read 0.45 to 0.75, and no oxide of Hf or Zr could be checked. Other temperatures are nearly unchecked, and the cold values can be much lower still, as Si₃N₄'s was at 100 K.", "at_300_k_w_per_m_k": 1.3, "along_x_y_and_z_at_300_k_w_per_m_k": [1.43, 1.26, 1.21], "by_temperature_w_per_m_k": {"100 K": 0.517, "150 K": 0.805, "200 K": 1.02, "250 K": 1.18, "300 K": 1.3, "400 K": 1.45, "500 K": 1.54, "600 K": 1.59}}, "dielectric_response": {"method": "Perturbation theory in r²SCAN+rVV10 by our DFT code, on a shifted 2×2×2 mesh, with the ions' part from the harmonic modes at Γ. One soft mode can dominate that part in a cell.", "known_error": "These weren't themselves checked against measurements. In 356 oxide cells both constants were a median 2% above those of a method in VASP, whose static constant erred by about 25% against measured oxides. That one was 1.6 to 1.8 times too high for five of nine films with much La or Zr, and only 0.4 to 0.6 of the four highest measured constants, those of Nb₂O₅, SrTa₂O₆, LaLuO₃ and a bismuth borate.", "electronic_dielectric_constant": 2.7, "static_dielectric_constant": 8.06, "mean_born_charges_e": {"Al": 2.69, "Mg": 2.04, "O": -1.79, "Si": 3.06}}, "run_times": ["r²SCAN+rVV10 relaxation, perturbation theory with a field and Allen–Feldman sums in our DFT code (100 atoms): 364 s on 16 vCPUs (AMD EPYC)."]}